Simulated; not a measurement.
{"formula": "MnPtZn2", "space_group": "Pmmn", "property": "magnetic moments under pressure", "method": {"name": "r²SCAN, from cells of slightly less and more volume with the shape and atoms relaxed, at 0 K", "program": "dft", "known_error": "In our tests of r²SCAN on three strongly magnetic metals, the net moment's fall with pressure was within 12% of the measured one in two of them, but three times too small in YFe₂, and in 29 crystals whose d ln m/d ln V was 1 or more, another meta-GGA found no magnetic order in half, and typically differed by a factor of two in the rest."}, "notes": ["The values leave out spin–orbit coupling.", "The remaining notes are on the crystal's structure and ground state.", "r²SCAN can give a metal moments that are too large, or that the real one lacks, and can choose the wrong order."], "caution": "The crystal's structure or ground state is in some doubt; see the notes after the results.", "values": {"log_moment_slope_with_log_volume": 0.42, "hydrostatic_bulk_modulus_GPa": 139}, "structure": {"origin_choice": 2, "cell": {"a": 4.429, "b": 5.505, "c": 4.656}, "sites": [["Mn", "2a", 0.25, 0.25, 0.1568], ["Pt", "2b", 0.25, 0.75, 0.1821], ["Zn", "4e", 0.25, 0.5033, 0.673]], "relaxed_in": "r²SCAN", "starting_structure": "a calculated one from the Open Quantum Materials Database"}, "ground_state": {"method": "r²SCAN", "program": "dft", "energy_above_hull_meV_per_atom": 0, "magnetic_order": "antiferromagnetic"}, "notes_on_the_results": {"notes": ["With 2% less and more volume (steps of 0.02 in ln V), and the shape and atoms relaxed, in the same magnetic order, the pressure changes by +2.93 and −2.65 GPa, which is a bulk modulus of 139 GPa. Each 1% of volume changes a by 0.30%, b by 0.27% and c by 0.42%.", "The integral of the spin density's size, which is 1.14 μB per atom, changes by −0.86% when squeezed and by +0.84% when stretched, so d ln m/d ln V is 0.42.", "The remaining notes are on the crystal's structure and ground state.", "Learned potentials relaxed some other structures of this formula and put them higher, and DFT didn't calculate them, so one may still be lower.", "A non-collinear magnetic order, of which none was calculated, is likely to be lower.", "In its magnetic order, a distortion strains the crystal by up to 0.5% and shifts atoms by up to 0.05 Å, which is averaged out in the structure that is given."]}, "run_times": {"this_property": ["r²SCAN relaxation in a fixed cell, 7 runs (16 atoms, 384 k-points, spin-polarised): from 41 s (2 steps) to 92 s (4 steps) on 16 vCPUs (AMD EPYC), summing to 7.2 min."]}}